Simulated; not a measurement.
{"formula": "Rb2In4O7", "space_group": "P-31m", "property": "relaxed structure and formation energy", "method": {"name": "r²SCAN", "program": "dft", "known_error": "On oxides and halides in our tests, it missed measured formation enthalpies by 0.07 eV per atom and volumes by 1% on average. Its competing phases and elements may have used any of our builds. Put on one zero, their energies agreed within 0.13 meV per atom in nine of ten, but about one magnetic run in fifty ended in another state."}, "notes": ["A learned potential took the relaxation's first steps, and DFT finished it. No distortion of lower symmetry was looked for, except any that an order of spins or orbitals brings, so the crystal may be unstable against one.", "The hull is built from a list of measured and predicted phases of these elements, in the same method. Most of those were relaxed by a learned potential and then loosely by DFT, which in a few left the potential's cell as it was.", "A label such as In1 counts that element's sites, in the structure's order.", "The formation energy is relative to bcc Rb, tetragonal In and O₂ molecules.", "Our list of phases has no other structure of this formula, so none was compared.", "The relaxed crystal is itself among the listed phases, one from the Materials Project.", "The gap of an oxide of Zn, Cd, In or tetravalent Sn in r²SCAN is often half the real one."], "values": {"formation_energy_eV_per_atom": -1.77, "energy_above_hull_meV_per_atom": 13, "cohesive_energy_eV_per_atom": 4.15, "band_gap_eV": 2.13, "gap_is_direct": false, "least_direct_gap_eV": 2.16, "density_g_per_cm3": 6.05, "volume_Å3_per_atom": 15.66, "magnetic_order": "none", "dimensions_of_bonding": 3, "is_polar": false, "nearest_neighbours_Å": {"In–O": 2.03, "Rb–O": 3.06}, "neighbours": {"Rb": "9 O (6 at 3.06 and 3 at 3.26 Å) and 3 Rb at 3.26 Å", "In1": "6 O at 2.19 Å [InO₆ octahedron, angles 84 to 93°]", "In2": "4 O (1 at 2.03 and 3 at 2.07 Å) [InO₄, with angles of 102 and 116°]", "O1": "2 In at 2.03 Å (180° apart) and 6 Rb at 3.26 Å", "O2": "3 In (1 at 2.07 and 2 at 2.19 Å) and 2 Rb at 3.06 Å"}, "shortest_distances_of_other_pairs_Å": {"In–In": 3.26, "Rb–In": 3.68}, "lowest_mixture_of_other_formulas": [{"formula": "RbIn3O5", "space_group": "Pnma", "share_of_atoms": 0.692, "formation_energy_eV_per_atom": -1.804, "structure_is_from": "the Materials Project"}, {"formula": "RbInO2", "space_group": "R-3m", "share_of_atoms": 0.308, "formation_energy_eV_per_atom": -1.737, "structure_is_by_analogy": true}], "energy_above_that_mixture_meV_per_atom": 13}, "measured": ["Measured: density 6.04 g/cm³ (directly measured density).", "Measured: density 6.13 g/cm³ (calculated from X-ray cell)."], "structure": {"cell": {"a": 5.65, "c": 7.364}, "sites": [["Rb", "2c", "1/3", "2/3", 0], ["In", "2d", "1/3", "2/3", 0.5], ["In", "2e", 0, 0, 0.2758], ["O", "1a", 0, 0, 0], ["O", "6k", 0.358, 0, 0.3348]], "relaxed_in": "r²SCAN", "before_relaxation": {"source": "a calculated one from the Materials Project", "space_group": "P-31m", "cell": {"a": 5.656, "c": 7.376}, "sites": [["Rb", "2c", "1/3", "2/3", 0], ["In", "2d", "1/3", "2/3", 0.5], ["In", "2e", 0, 0, 0.2755], ["O", "1a", 0, 0, 0], ["O", "6k", 0.3582, 0, 0.3344]]}}, "notes_on_the_results": {"notes": ["Through its 6 O, In1 shares edges with 3 In, and corners with 6 In (In–O–In 118°). Through its 4 O, In2 shares corners with 7 In (In–O–In 118 to 180°). That count leaves out Rb.", "No moments survive from a start with parallel spins.", "The band gap is indirect, from A to Γ. The least direct gap lies at Γ."]}, "run_times": {"relaxation_and_ground_state": ["r²SCAN single point (13 atoms, 48 k-points, spin-polarised): 10 s on 4 vCPUs (Intel Xeon Platinum 8488C).", "r²SCAN single point (13 atoms, 245 k-points): 3 s on one H100 GPU.", "r²SCAN relaxation (13 atoms, 48 k-points, 5 steps): 5 s on 4 vCPUs (AMD EPYC 9R45).", "r²SCAN single point with band energies (13 atoms, 48 k-points, bands at 55 k-points): 12 s on 4 vCPUs (Intel Xeon 6975P-C).", "r²SCAN single point with band energies (13 atoms, 48 k-points, bands at 23 k-points): 3 s on one H100 GPU.", "Together these used 1.8 vCPU-minutes and 6 s of an H100."]}}